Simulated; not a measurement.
{"formula": "Fe6ZnGe6", "space_group": "P6/mmm", "property": "altermagnetism and spin splitting", "method": {"name": "r²SCAN", "program": "dft", "known_error": "Its classing of a given order agreed with a second analysis for all 137 antiferromagnets in our tests, so it is as sure as the calculated order and structure."}, "notes": ["The remaining notes are on the crystal's structure and ground state.", "r²SCAN puts the magnetic metals Cr, Fe and Co too low in energy beside many of their compounds, so one that has been made can seem unstable, most of all where that element is among its competing phases.", "r²SCAN can give a metal moments that are too large, or that the real one lacks, and can choose the wrong order."], "structure": {"cell": {"a": 5.078, "c": 8.081}, "sites": [["Fe", "6i", 0.5, 0, 0.2497], ["Zn", "1a", 0, 0, 0], ["Ge", "2c", "1/3", "2/3", 0], ["Ge", "2d", "1/3", "2/3", 0.5], ["Ge", "2e", 0, 0, 0.3266]], "relaxed_in": "r²SCAN", "starting_structure": "a guess, made by putting other elements into another crystal's structure, and relaxing or resizing it with learned potentials"}, "values": {"is_altermagnet": false, "largest_spin_moment_within_a_sphere_μB": 2.51, "best_other_order_less_best_altermagnet_meV_per_magnetic_atom": -249}, "ground_state": {"method": "r²SCAN", "program": "dft", "energy_above_hull_meV_per_atom": 96, "magnetic_order": "antiferromagnetic"}, "notes_on_the_results": {"notes": ["In the calculated order, spins are parallel out to 2.54 Å, and opposed in all of the Fe–Fe pairs at 4.04 Å and in none at 4.40 Å. The real crystal's pattern can be another.", "It isn't an altermagnet, since an inversion takes one spin's atoms to the other's, which makes the two spins' bands the same at every k-point. Of the orders that were searched, the best altermagnet lies 249 meV per Fe higher. That compares the best order of each sort on the structure and k-points of the search's rougher runs, and so leaves out what each gains by relaxing."]}}